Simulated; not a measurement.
{"film": "CuAl2", "face": "θ-CuAl₂(101)", "precursor": "Cu(P(CH3)3)Cp", "co_reactants": ["Al(CH3)3"], "abbreviations": {"CpH": "cyclopentadiene, C5H6", "Cp": "cyclopentadienyl, C5H5"}, "about": "A calculated cycle of thermal atomic layer deposition (ALD), in growth on one face of the film itself, so it says nothing of nucleation on another material. Its values are calculated, and use a measurement only where they say so. The precursor and the process may never have been tried, and volatility wasn't calculated. * marks an adsorbed species, (g) a gas and (s) a solid. Formulas show which atoms are joined, and no multiple bonds.", "caveat": "In rev-vdW-DF2's tests of this slab with Cl, CO and an adatom, a finer k-mesh than the energies' moved an energy of adsorption by up to 0.03 eV (2.5%), a wider cell (where the site was the same) by 0.01 eV (1.1%), and more held layers by 0.11 eV (10.4%), where the percentages are of those energies' mean size. By rev-vdW-DF2's static energies this ending would take up more Al even at the film's Al-poor limit, so a lone fragment here binds to a face that would probably be partly covered. The film is taken to be this form of the crystal, though it may grow in another, or be amorphous.", "series": ["Thermal ALD on θ-CuAl₂(101) with Al(CH3)3, in which the metal's precursor changes", "Thermal ALD on θ-CuAl₂(101) from Cu(P(CH3)3)Cp, in which the co-reactant changes", "Thermal ALD from Cu(P(CH3)3)Cp and Al(CH3)3, in which the film or its face changes"], "conditions": "Cu(P(CH3)3)Cp at 10 Pa for 2 s, then Al(CH3)3 at 100 Pa for 10 s, each followed by 5 s in vacuum. Single Al(CH3)3 units are in equilibrium with larger molecules, which are taken to land as such units with no barrier.", "method": {"slab": "The slab was cut from the crystal at rev-vdW-DF2's lattice (a = 6.044, c = 4.870 Å), and is 6.3 Å thick, with its lowest 42% of atoms held and Al and Cu outermost. In rev-vdW-DF2 its surface energy is 20% above that of the lowest face that was tried, (001), at chemical potentials midway between those of the film's equilibria with its two neighbouring solids.", "dft": "Plane-wave PAW DFT in our DFT code. Each adsorbed fragment and each step was calculated alone on a slab about 11 to 14 Å wide. Learned potentials proposed poses and paths, and rev-vdW-DF2 gave the structures and the adsorbates' harmonic vibrations. r²SCAN+rVV10, optB88-vdW and RPBE are single points on those. optB88-vdW is close kin to rev-vdW-DF2, so their agreement shows little. RPBE has no dispersion, and can leave a molecule unbound on those structures, which acts as a false barrier to its landing, so its kinetics means little for bulky precursors.", "network": "The steps were listed by rule: the loss of each ligand, the scissions of small fragments, chosen transfers of H and of ligands, and the ways to volatile products. A step outside that list may be faster. A metal complex or silane that any of our cycles doses is taken only in the pose in which it lands, even where a step makes it on the face. Some have a form that is lower by 0.2 to about 2 eV, so such a step can be far too slow. A larger ligand breaks down only by the one or two routes that a rough search with the learned potential PET-MAD found easiest, and takes H in one order. That choice matters: for one Ru precursor, adding other cycles' carbon fragments cut the growth 7 to 600 times, and the precursor's own deposition thousands of times. The co-reactant by itself runs on all this cycle's steps, which depend on the precursor's ligands, so its own deposit, and whether growth counts as self-limited, can differ greatly between cycles on one face.", "rates": "Harmonic transition-state theory, on the adsorbates' own modes less a saddle's lowest, with those under 50 cm⁻¹ raised to that, and ideal gases with their full entropy. There's no tunnelling, and equivalent paths count once. Diffusion and a molecule's landing in its adsorbed state are assumed to have no barrier. An atom joins or leaves a solid, with no barrier, as a bare adatom. On a flat face a lone one usually lies well above the solid, so the last ligand may leave more easily at a real step or island. A metal atom can also do so with one of the face's O, as at a kink, and in a further run with one halogen. Either can give etching, which may or may not be real. Where DFT's layers of a compound film's own elements, or of Al or Zn, gather into islands, atoms also pass straight between those and the solids, which can speed etching as well as growth, though a step's values are a lone adatom's. Other atoms first have to leave theirs.", "simulation": "Our own mean-field rate equations, with 15 sites a nm² and nothing fitted to measurements, ran from the clean face for up to 100 cycles. Residues can go on building up for thousands, so even a growth that isn't marked as still changing may later fall, or stop. By-products never return, one with a metal, Si or B but no C or H leaves no faster than its vapour pressure in that functional allows (where it isn't also a reactant, and the calculated solids and 100 Pa of O2 can make it up; RPBE's is often many powers of ten above the others', and can give false etching), and the face keeps its structure. In a cycle, residues stay on top and block the face, and a solid that their chemical potentials favour is only noted. The precursor was also run by itself, on the steps that all its cycles on this face share, and once more with its metal's carbides, nitrides, oxides and phosphides free to grow and one atomic layer of the film within reach. Any carbon of its own can also become graphite, with no barrier, in a third such run, and in no other. In those three its own O, and its N except on a nitride, are crowded as its other fragments are. No other solid has a surface of its own, so the model can miss the growth of an oxide that ends a real window. The cycles ended sooner only where they repeated exactly, or were very slow to integrate. Any others are marked as still changing if their deposit varied by over 5% plus 0.005 atoms a nm² in the last 30, unless they swing. A swing's mean can depend on the time steps. The metal and each calculated compound of the film's two elements can grow, with no barrier to nucleation or to mixing, though a bare metal atom reaches a compound only through its pure solid, and one atomic layer of the earlier film can react in each cycle, or in the whole of a reactant's run by itself. Many windows rest on that depth. Bare foreign adatoms that are under 1e-20 a site name no solid, unless the face also holds islands of them, or bare carbon chains.", "crowding": "A fragment's binding weakens as in DFT's layers of it, or of one with the same two or more atoms other than H, and steeply beyond the densest, which a small cell can make too sharp for a large ligand. Any other, and NH3, is raised by the layer's spreading pressure times its van der Waals footprint, and if it's volatile by at most its binding. Any attraction in DFT's layers is left out, unless single atoms gather into islands. A gas with a calculated vapour pressure counts as volatile above 1e-4 Pa, a sharp switch that can itself start or stop the growth. Only this cycle's own layers lend their curves, so another cycle on this face may crowd the same fragment differently. A molecule that may lie on top of the layer takes almost no room, so one that evaporates slowly can pile up past a layer. A metal complex's saddle is raised as its reactants are, and any other by the mean of its two sides. There are no hydrogen bonds between unlike species, so NH3 and H2O are hindered too much. In 5678 of our rev-vdW-DF2 calculations of a fragment or a saddle in a layer of another, made after this rule was chosen, the mean rise was 0.52 eV, and 0.80 eV by this rule, whose mean error was 0.50 eV (77% of the rises' mean size). 40% of those layers were of O, CO, Cl or F, and 75% on pure metals. A full layer can jam, since a step's products need their whole size in it, which can give a false lack of growth. Growth can be very sensitive to those sizes: making one residue 7% smaller cut one cycle's a hundredfold, and giving fragments that differ only in H their own sizes, in place of one, moved some onsets by over 200 K, in several functionals alike. The model also assumes that H crowds only H, that bare metal atoms crowd only each other, that a co-reactant's own O, N, halogen, Si, B, Al or Zn species crowd only each other (but for O beside a halide or oxide precursor), and that all the rest crowd each other. In DFT's layers those groups do crowd each other. The assumption stands in for a real layer's defects and for reactions on top of it, so the groups' amounts can add up to more than a real face holds. One further run has a single group. Where a layer was calculated in two cells, and its lone fragment binds more strongly in the wider one than in the narrower, that gain is left out, as is any smaller repulsion."}, "checks_against_measurements": ["This model missed our pass mark against published processes (70% of each outcome right, and temperatures within 50 K, better than guessing their median and 75% in order). So did an earlier version, whose cases guided its changes. It ran at its own doses, on flat faces, and is fitted to no case, but wasn't built blind to any. Growth counted, self-limited or not, at any temperature that the paper tried, unless one foreign solid stayed favoured. The figures are rev-vdW-DF2's. Its new cases are too few for a pass. Of 6 processes that grew the metal, it grew it in 3, but all of those are just old cases with one more dose. In 6 that grew an oxide or a nitride, it grew no metal, but nothing else either. For 7 precursors, its temperatures of decomposition were a mean 219 K from the published ones (42% of the absolute temperature; +162 K with its sign), or 120 K (23%; +40 K) if their carbon can become graphite, against 85 K for guessing their median. Many of the published ones are only upper bounds, and one is disputed. On the old cases, which are no test of the changes, it grew the metal in 19 of the 24 that did (RPBE in 4, and rev-vdW-DF2 in 2 if every adsorbate crowds every other), and wrongly in 3 of the 11 that didn't. It was off by 78 K (16%; +58 K) in 18 lowest reported temperatures of growth, against 47 K for guessing, and by 267 K (50%; +255 K) in 8 of decomposition, or 126 K (24%; +37 K) with graphite, against 86 K. Temperatures outside 50 to 650 °C count as those ends, and without graphite 9 of the 15 precursors didn't decompose below 650 °C. Most of the processes that grew the metal burn the ligands of Ru, Rh or Ir, and none confirms the model's growth from a chloride, or of a silicide or an aluminide.", "The model also missed our pass mark on published processes for Co, Cu, Ni, Pt, W and four nitrides, with no silicide or aluminide among them. They were listed beforehand, but the model was then changed after runs on closely related cycles, and a few weren't calculated. In rev-vdW-DF2 it grew the metal in 13 of 15 that did (7 if every adsorbate crowds every other, and 4 in RPBE), though two of those were only a Cu precursor's own decomposition. The count stayed at 13 until more of nitrogen's steps were added, which made it 14, but that came after these results had been seen, so the gain is no test. It grew the metal in just 2 of 12 more that had been set aside as poorer tests. It grew a conducting nitride in 2 of 10 that did, and only from 450 °C. Of 28 that gave an oxide, another nitride or nothing, it wrongly grew the conductor in 11 (4 with that crowding), and nothing in 14. With O₂ or O₃ as the only co-reactant, all 12 processes of Co, Cu, Ni and W really gave oxides, but it gave the metal in 7. It was off by a mean 122 K (23% of the absolute temperature; +89 K with its sign) in 11 lowest reported temperatures of growth, most of all on the nitrides, against 79 K for guessing their median. In 11 temperatures of decomposition, many only bounds and none on Cu or Ni, it was off by 264 K (51%; +264 K), or 135 K (26%; +84 K) with graphite, against 66 K. Those figures count as 650 °C the 2 that didn't grow below that, and the 7 that didn't decompose (1 with graphite).", "Against the tabulated enthalpies of 26 whole reactions of 12 precursors (halides, carbonyls and RuO₄), for each molecule of precursor, the mean absolute error was 1.57 eV (47% of the mean size) in rev-vdW-DF2, 1.59 (47%) in r²SCAN+rVV10, 1.94 (57%) in optB88-vdW and 1.76 (52%) in RPBE. Every one was too far uphill in every method, so the methods' spread doesn't show this error. VASP repeated three of them in all but RPBE, and was a further 0.05 to 0.36 eV uphill (2% to 13% of the error). In rev-vdW-DF2, 93 differences between them of over 0.3 eV (5.1 on average) were 15% off, and 95% had the right sign. So rev-vdW-DF2 missed our pass mark (0.5 eV and 15%). For 3 that burn two precursors' ligands, the mean absolute error was 5.53 eV (8.9% of the mean size) in rev-vdW-DF2, 4.46 (7.1%) in r²SCAN+rVV10, 5.67 (9.1%) in optB88-vdW and 4.88 (7.8%) in RPBE. So rev-vdW-DF2 missed our pass mark (the same).", "Against 15 barriers of small molecules on Ru, Rh, Ir and NiAl, derived from measurements (three are those of functionals that match molecular beams, one of them RPBE), the mean absolute error was 0.41 eV (46% of the mean size) in rev-vdW-DF2, 0.50 (55%) in r²SCAN+rVV10, 0.35 (39%) in optB88-vdW and 0.16 (18%) in RPBE. On average rev-vdW-DF2 put the 7 from the gas 0.56 eV (77%) too low, the 5 splittings on the surface 0.29 eV (31%) too low and the 3 recombinations 0.28 eV (22%) too high. In rev-vdW-DF2, 29 differences between them of over 0.2 eV (0.87 on average) were 58% off, and 86% had the right sign. So rev-vdW-DF2 missed our pass mark (0.2 eV and 25%, with differences under 50% off and 85% right in sign). RPBE met it. Trends between faces are barely tested. No measured case had a halogen, a precursor or a large ligand, or was on Mo or a silicide.", "Against 9 binding energies of H, O and small molecules on Ru, Rh and Ir, derived from measurements, the mean absolute error was 0.33 eV (29% of the mean size) in rev-vdW-DF2, 0.49 (43%) in r²SCAN+rVV10, 0.33 (29%) in optB88-vdW and 0.29 (25%) in RPBE. In rev-vdW-DF2, all of them were too strong. RPBE's error is mostly that of NH₃ and two alkanes, which it binds too weakly or not at all. In rev-vdW-DF2, 7 differences between them of over 0.2 eV (0.61 on average) were 25% off, and 100% had the right sign. So rev-vdW-DF2 missed our pass mark (0.2 eV and 25%, with differences under 50% off and 85% right in sign). Trends between faces are barely tested. No measured case had a halogen, a precursor or a large ligand, or was on Mo or a compound."], "this_network": {"fragments": 62, "steps": {"with a saddle": 78, "with an estimated top": 1}, "layers": 13}, "how_steps_are_given": "Each functional's list is the reaction energy and the barrier (electronic, in eV), and log10 of the rate constant per second at 200, 300 and 400 °C. All are for the bare face, and count from reactants that lie apart, so crowding changes them. A rate is the constant times each reactant's coverage, and a landing's is for one site at its dose's pressure. The bonds and the prefactor are rev-vdW-DF2's, and the prefactor goes with the electronic barrier at 300 °C. The lists of fastest steps rank only scissions, chosen transfers and desorption, and not additions or most other reverse steps, which may be faster.", "cycle": {"simulation": "rev-vdW-DF2's at 175 °C", "outcome": "self-limited growth, off the film's composition, with solid C favoured", "its last cycle's balance for each Cu atom, to two figures, without traces but with side reactions, which an endless supply of gas can make huge": "Cu(P(CH3)3)Cp(g) + 0.9 Al(CH3)3(g) → 0.12 Cu3Al(s) + 0.63 Cu(s) + 0.77 Al(CH3)2Cp(g) + 0.23 CpH(g) + P(CH3)3(g) + 0.57 C2H4(g) + 0.46 H2(g)", "route": "One closed route along that cycle's net flows, for one unit of Cu. Others run beside it, so its net reaction needn't be the balance.", "net": {"reaction": "Cu(P(CH3)3)Cp(g) + Al(CH3)3(g) → Cu(s) + Al(CH3)2Cp(g) + P(CH3)3(g) + 1/2 C2H4(g) + 1/2 H2(g)", "electronic energy, and free energy at 200, 300 and 400 °C with each gas at 1 bar, in eV": {"rev-vdW-DF2": [-0.14, -0.73, -0.83, -0.92], "r²SCAN+rVV10": [-0.06, -0.65, -0.75, -0.85], "optB88-vdW": [-0.18, -0.76, -0.86, -0.96], "RPBE": [0.05, -0.53, -0.63, -0.73]}, "agreement": "The functionals agree on the sign at 300 °C, where they differ by up to 0.23 eV, or 30% of its mean size.", "by_other_methods": {"about": "Enthalpy at 298 K, partly from measurement. The gases and the solid's free atoms are in each method, in Gaussians, with rev-vdW-DF2's vibrations. The atoms condense by their elements' measured enthalpies of sublimation (CRC Handbook, 2000), and a compound forms from its elements in rev-vdW-DF2. It has no spin–orbit coupling, whose lowering of a heavy atom would put deposition further downhill. No rate or simulation uses it. Against the tabulated enthalpies of 12 reductions of gaseous halides and oxides by H₂, the mean absolute error was 0.46 eV (20% of the mean size) in ωB97M-V, 0.55 (23%) in ωB97M(2) and 0.35 (15%) in CCSD(T). So ωB97M-V missed our pass mark (0.5 eV and 15%). On the 26 reactions by which the slabs' methods were checked, the mean absolute error was 0.72 eV (21% of the mean size) in ωB97M-V, 0.85 (25%) in ωB97M(2) and 0.32 (9.4%) in CCSD(T). On the 3 that burn ligands, the mean absolute error was 1.68 eV (2.7% of the mean size) in ωB97M-V, 1.68 (2.7%) in ωB97M(2) and 0.32 (2.1%) in CCSD(T) (on the 1 that gave a value). No scored case had Rh or Ir.", "enthalpy_at_25_°C_eV": {"CCSD(T)": 0.48, "ωB97M-V": -0.07, "ωB97M(2)": 0.49}}}, "doses": [{"dose": "Cu(P(CH3)3)Cp", "sum": "Cu(P(CH3)3)Cp(g) → Cu(s) + P(CH3)3(g) + (Cp)*", "steps": [{"step": "Cu(P(CH3)3)Cp(g) → Cu(P(CH3)3)(Cp)*", "rev-vdW-DF2": [-1.72, 0.0, 3.8, 3.7, 3.7], "r²SCAN+rVV10": [-1.92, 0.0, 3.8, 3.7, 3.7], "optB88-vdW": [-1.87, 0.0, 3.8, 3.7, 3.7], "RPBE": [-0.32, 0.0, 1.7, 1.3, 1.1]}, {"step": "Cu(P(CH3)3)(Cp)* → Cu(P(CH3)3)* + (Cp)*", "rev-vdW-DF2": [-0.94, 0.06, 11.7, 11.8, 11.9], "r²SCAN+rVV10": [-1.16, 0.03, 12.0, 12.1, 12.2], "optB88-vdW": [-0.83, 0.06, 11.7, 11.8, 11.9], "RPBE": [-0.85, 0.1, 11.3, 11.5, 11.6], "bonds_at_the_saddle": "Cu–C 2.54 Å", "log10_prefactor": 12.4}, {"step": "Cu(P(CH3)3)* → Cu* + P(CH3)3*", "rev-vdW-DF2": [0.28, 0.69, 5.2, 6.5, 7.3], "r²SCAN+rVV10": [0.28, 4.6, 6.0, 7.0], "optB88-vdW": [0.3, 0.7, 5.1, 6.4, 7.3], "RPBE": [0.29, 0.77, 4.3, 5.7, 6.7], "bonds_at_the_saddle": "Cu–P 2.63 Å", "log10_prefactor": 12.5}, {"step": "P(CH3)3* → P(CH3)3(g)", "rev-vdW-DF2": [1.22, 1.22, 4.3, 6.4, 7.8], "r²SCAN+rVV10": [1.46, 1.46, 1.7, 4.3, 6.0], "optB88-vdW": [1.22, 1.22, 4.4, 6.4, 7.8], "RPBE": [0.47, 0.47, 12.4, 13.0, 13.1], "log10_prefactor": 17.1}, {"step": "Cu* → Cu(s)", "reaction_energy_eV": {"rev-vdW-DF2": 0.0, "r²SCAN+rVV10": 0.02, "optB88-vdW": -0.02, "RPBE": 0.13}}]}, {"dose": "Al(CH3)3", "sum": "Al(CH3)3(g) + (Cp)* → Al(CH3)2Cp(g) + 1/2 C2H4(g) + 1/2 H2(g)", "steps": [{"step": "Al(CH3)3(g) → Al(CH3)3*", "rev-vdW-DF2": [-0.87, 0.0, 5.0, 4.9, 4.9], "r²SCAN+rVV10": [-1.08, 0.0, 5.0, 4.9, 4.9], "optB88-vdW": [-0.9, 0.0, 5.0, 4.9, 4.9], "RPBE": [-0.03, 0.0, 0.4, 0.5, 0.7]}, {"step": "Al(CH3)3* → Al(CH3)2* + CH3*, with no saddle by assumption", "note": "Many starts of Al(CH3)3* fell apart as they relaxed on the learned potential PET-MAD, so the simulation lets it split and rejoin with no saddle, beside any path that has one. DFT didn't test that.", "reaction_energy_eV": {"rev-vdW-DF2": -0.31, "r²SCAN+rVV10": -0.38, "optB88-vdW": -0.32, "RPBE": -0.43}}, {"step": "Al(CH3)2* + (Cp)* → Al(CH3)2(Cp)*", "rev-vdW-DF2": [0.06, 0.43, 7.4, 8.2, 8.7], "r²SCAN+rVV10": [0.12, 0.46, 7.0, 7.9, 8.5], "optB88-vdW": [0.02, 0.39, 7.7, 8.5, 9.0], "RPBE": [0.13, 0.44, 7.3, 8.1, 8.6], "bonds_at_the_saddle": "Al–C 2.88 Å", "log10_prefactor": 11.9}, {"step": "Al(CH3)2(Cp)* → Al(CH3)2Cp(g)", "rev-vdW-DF2": [1.23, 1.23, 5.2, 7.4, 8.9], "r²SCAN+rVV10": [1.45, 1.45, 2.9, 5.4, 7.2], "optB88-vdW": [1.3, 1.3, 4.5, 6.8, 8.3], "RPBE": [0.04, 0.04, 13.0, 13.1, 13.1], "log10_prefactor": 18.2}, {"step": "CH3* → CH2* + H*", "rev-vdW-DF2": [0.57, 1.35, -0.9, 1.4, 3.0], "r²SCAN+rVV10": [0.5, 1.33, -0.6, 1.6, 3.2], "optB88-vdW": [0.6, 1.42, -1.6, 0.8, 2.5], "RPBE": [0.72, 1.47, -2.1, 0.4, 2.2], "bonds_at_the_saddle": "C–H 1.92 Å", "log10_prefactor": 13.3}, {"step": "2 CH2* → C2H4*", "times": "1/2", "rev-vdW-DF2": [-0.33, 0.53, 6.7, 7.7, 8.5], "r²SCAN+rVV10": [-0.13, 0.47, 7.4, 8.3, 9.0], "optB88-vdW": [-0.36, 0.57, 6.3, 7.4, 8.2], "RPBE": [-0.41, 0.47, 7.4, 8.3, 9.0], "bonds_at_the_saddle": "C–C 2.29 Å", "log10_prefactor": 12.4}, {"step": "C2H4* → C2H4(g)", "times": "1/2", "rev-vdW-DF2": [0.51, 0.51, 11.4, 12.2, 12.8], "r²SCAN+rVV10": [0.61, 0.61, 10.3, 11.4, 12.1], "optB88-vdW": [0.55, 0.55, 10.9, 11.8, 12.5], "RPBE": [-0.09, 0.0, 13.0, 13.1, 13.1], "log10_prefactor": 16.7}, {"step": "2 H* → H2*", "times": "1/2", "rev-vdW-DF2": [0.45, 1.13, 3.9, 5.4], "r²SCAN+rVV10": [0.78, 1.2, 1.1, 3.3, 4.8], "optB88-vdW": [0.41, 1.2, 1.1, 3.3, 4.9], "RPBE": [0.34, 1.17, 1.5, 3.6, 5.1], "bonds_at_the_saddle": "H–H 1.23 Å", "log10_prefactor": 13.9}, {"step": "H2* → H2(g)", "times": "1/2", "rev-vdW-DF2": [0.04, 0.04, 11.5, 11.4, 11.4], "r²SCAN+rVV10": [0.04, 0.04, 11.6, 11.5, 11.4], "optB88-vdW": [0.06, 0.06, 11.4, 11.3, 11.3], "RPBE": [-0.01, 0.0, 12.1, 11.9, 11.7], "log10_prefactor": 11.8}]}]}, "competing_reactions": {"fastest_steps_of_each_reactant_and_ligand": {"Cu(P(CH3)3)(Cp)*": [{"step": "Cu(P(CH3)3)(Cp)* → Cu(P(CH3)3)* + (Cp)*", "values": "as above"}, {"step": "Cu(P(CH3)3)(Cp)* → Cu(Cp)* + P(CH3)3*", "rev-vdW-DF2": [-0.75, 0.57, 7.0, 8.0, 8.7], "r²SCAN+rVV10": [-1.02, 0.66, 6.0, 7.2, 8.0], "optB88-vdW": [-0.61, 0.57, 7.0, 8.0, 8.8], "RPBE": [-0.57, 0.56, 7.0, 8.1, 8.8], "bonds_at_the_saddle": "Cu–P 2.92 Å", "log10_prefactor": 13.0}, {"step": "Cu(P(CH3)3)(Cp)* + H* → Cu(P(CH3)3)* + CpH*", "note": "Its top isn't a converged saddle, but is held where a learned potential's was.", "rev-vdW-DF2": [-0.58, 5.0, 6.4, 7.3], "r²SCAN+rVV10": [-0.69, 0.81, 4.4, 5.8, 6.9], "optB88-vdW": [-0.46, 0.73, 5.1, 6.5, 7.4], "RPBE": [-0.42, 0.69, 5.6, 6.9, 7.8], "log10_prefactor": 12.9}, {"step": "Cu(P(CH3)3)(Cp)* → Cu(P(CH3)3)Cp(g)", "rev-vdW-DF2": [1.72, 1.72, 0.1, 3.1, 5.2], "r²SCAN+rVV10": [1.92, 1.92, -2.0, 1.4, 3.8], "optB88-vdW": [1.87, 1.87, -1.5, 4.1], "RPBE": [0.32, 0.32, 13.0, 13.1, 13.1], "log10_prefactor": 18.3}], "Al(CH3)3*": [{"step": "Al(CH3)3* → Al(CH3)2* + CH3*", "rev-vdW-DF2": [-0.31, 0.02, 12.6, 12.6, 12.7], "r²SCAN+rVV10": [-0.38, 0.01, 12.7, 12.7, 12.7], "optB88-vdW": [-0.32, 0.01, 12.7, 12.7, 12.7], "RPBE": [-0.43, 0.01, 12.7, 12.7, 12.7], "bonds_at_the_saddle": "Al–C 2.79 Å", "log10_prefactor": 12.8}, {"step": "Al(CH3)3* → Al(CH3)3(g)", "rev-vdW-DF2": [0.87, 0.87, 8.7, 10.1, 11.1], "r²SCAN+rVV10": [1.08, 1.08, 6.4, 8.3, 9.5], "optB88-vdW": [0.9, 0.9, 8.4, 9.9, 10.9], "RPBE": [0.03, 0.03, 13.0, 13.1, 13.1], "log10_prefactor": 17.8}], "P(CH3)3*": [{"step": "P(CH3)3* → P(CH3)3(g)", "values": "as above"}, {"step": "P(CH3)3* → P(CH3)2* + CH3*", "rev-vdW-DF2": [-0.06, -6.0, -2.7, -0.4], "r²SCAN+rVV10": [-0.16, 1.9, -7.0, -3.6, -1.1], "optB88-vdW": [-0.1, 1.81, -6.0, -2.7, -0.4], "RPBE": [-0.01, 2.01, -8.1, -4.5, -1.9], "bonds_at_the_saddle": "P–C 2.46 Å", "log10_prefactor": 13.2}], "(Cp)*": [{"step": "(Cp)* → cyclo[CCHCHCHCH]* + H*", "rev-vdW-DF2": [0.3, 1.46, -0.9, 1.5, 3.3], "r²SCAN+rVV10": [0.29, 1.49, -1.3, 1.2, 3.0], "optB88-vdW": [0.26, 1.5, -1.4, 1.2, 3.0], "RPBE": [0.31, 1.38, -0.1, 2.2, 3.8], "bonds_at_the_saddle": "C–H 1.80 Å", "log10_prefactor": 14.4}], "CH3*": [{"step": "CH3* → CH2* + H*", "values": "as above"}, {"step": "CH3* → CH3(g)", "rev-vdW-DF2": [2.19, 2.19, -6.5, -2.7, 0.0], "r²SCAN+rVV10": [2.18, 2.18, -6.4, -2.6, 0.1], "optB88-vdW": [2.18, 2.18, -6.4, -2.6, 0.0], "RPBE": [1.79, 1.79, -2.3, 0.8, 2.9], "log10_prefactor": 16.6}]}, "the_precursor_alone": {"about": "One dose and purge of the precursor on the clean face at 400 °C, in rev-vdW-DF2's simulation.", "gases_given_off_less_taken_up_per_nm2": {"Cu(P(CH3)3)Cp(g)": -23, "P(CH3)3(g)": 23, "AlCp(g)": 10, "CpH(g)": 8.5, "H2(g)": 0.024}, "left_on_each_nm2": {"Cu*": 6.5, "cyclo[CCCHCHCH]*": 4.2, "C*": 0.089}, "one_of_its_routes": "Cu(P(CH3)3)Cp(g) → Cu(s) + 2/3 CpH(g) + P(CH3)3(g) + 1/3 cyclo[CCCHCHCH]*", "steps": [{"step": "Cu(P(CH3)3)Cp(g) → Cu(P(CH3)3)(Cp)*", "values": "as above"}, {"step": "Cu(P(CH3)3)(Cp)* → Cu(P(CH3)3)* + (Cp)*", "values": "as above"}, {"step": "Cu(P(CH3)3)* → Cu* + P(CH3)3*", "values": "as above"}, {"step": "(Cp)* → cyclo[CCHCHCHCH]* + H*", "times": "1/3", "values": "as above"}, {"step": "cyclo[CCHCHCHCH]* → cyclo[CCCHCHCH]* + H*", "times": "1/3", "rev-vdW-DF2": [0.25, 1.39, 0.0, 2.3, 4.0], "r²SCAN+rVV10": [0.05, 1.38, 0.2, 2.4, 4.0], "optB88-vdW": [0.28, 1.4, -0.1, 2.2, 3.8], "RPBE": [0.34, 1.38, 0.1, 2.4, 4.0], "bonds_at_the_saddle": "C–H 1.67 Å", "log10_prefactor": 14.6}, {"step": "(Cp)* + H* → CpH*", "times": "2/3", "rev-vdW-DF2": [0.37, 0.92, 3.8, 5.4, 6.6], "r²SCAN+rVV10": [0.47, 1.13, 1.6, 3.6, 5.1], "optB88-vdW": [0.37, 0.94, 3.6, 5.3, 6.5], "RPBE": [0.43, 0.79, 5.2, 6.7, 7.7], "bonds_at_the_saddle": "C–H 1.49 Å", "log10_prefactor": 13.6}, {"step": "CpH* → CpH(g)", "times": "2/3", "rev-vdW-DF2": [0.69, 0.69, 11.2, 12.3, 13.1], "r²SCAN+rVV10": [0.94, 0.94, 8.5, 10.1, 11.2], "optB88-vdW": [0.69, 0.69, 11.2, 12.3, 13.1], "RPBE": [-0.35, 0.0, 13.0, 13.1, 13.1], "log10_prefactor": 18.4}, {"step": "P(CH3)3* → P(CH3)3(g)", "values": "as above"}, {"step": "Cu* → Cu(s)", "values": "as above"}]}, "by_thermodynamics": {"about": "Each reactant's most favourable overall reaction by itself or with the film, whatever its rate, among the calculated solids and this network's gases, by rev-vdW-DF2's free energy at 300 °C.", "Cu(P(CH3)3)Cp": {"reaction": "38/3 CuAl2(s) + Cu(P(CH3)3)Cp(g) → 8/3 Al4C3(s) + 41/3 CuAl(s) + AlP(s) + 7 H2(g)", "electronic energy, and free energy at 200, 300 and 400 °C with each gas at 1 bar, in eV": {"rev-vdW-DF2": [-4.44, -8.19, -8.65, -9.12], "r²SCAN+rVV10": [-5.61, -9.37, -9.83, -10.3], "optB88-vdW": [-6.18, -9.93, -10.39, -10.86], "RPBE": [-0.82, -4.57, -5.03, -5.5]}, "agreement": "The functionals agree on the sign at 300 °C, where they differ by up to 5.36 eV, or 63% of its mean size."}, "Al(CH3)3": {"reaction": "3 CuAl2(s) + Al(CH3)3(g) → Al4C3(s) + 3 CuAl(s) + 9/2 H2(g)", "electronic energy, and free energy at 200, 300 and 400 °C with each gas at 1 bar, in eV": {"rev-vdW-DF2": [-0.13, -2.18, -2.44, -2.7], "r²SCAN+rVV10": [-0.29, -2.34, -2.6, -2.87], "optB88-vdW": [-0.52, -2.57, -2.83, -3.1], "RPBE": [1.31, -1.0, -1.27]}}}, "decomposition_in_the_gas": {"method": "Single points in Gaussian bases in our DFT code, on PBE0-D3(BJ) structures, for the single steps that a search with the learned potential OrbMol-v2 found likeliest. Saddles have transition-state theory's rates, and bonds that break without one a ceiling, from rejoining at every collision. The rates are for 10 Pa of the vapour in 100 Pa of N2, and are forward ones alone, so less is lost where the products rejoin. Surfaces, chains and routes of several steps aren't counted, and can be far faster. Against 5 measured rates of silanes' and aluminium alkyls' eliminations at high pressure, the rates were off by a mean factor of 18.1 in ωB97M-V, 19.8 in PBE0-D3(BJ) and 86.0 in r²SCAN-D4. As free-energy barriers, in ωB97M-V, 8 differences between them of over 0.2 eV (0.68 on average) were 29% off, and 100% had the right sign. So ωB97M-V missed our pass mark (tenfold, with differences under 50% off and 85% right in sign). No transition metal's rate was checked, nor the slowing at low pressure. These rates aren't in the simulation.", "Cu(P(CH3)3)Cp": {"fastest_at_400_°C": "Cu(P(CH3)3)Cp → CuCp + P(CH3)3", "doubts": ["Some of these results are doubtful; see the notes after them."], "log10 of a ceiling on the calculated channels' forward rate per second at 200, 300 and 400 °C": {"ωB97M-V": [-5.2, -1.2, 1.6], "PBE0-D3(BJ)": [-7.0, -2.7, 0.3], "r²SCAN-D4": [-10.7, -5.7, -2.3], "ωB97M(2)": [-9.4, -4.7, -1.4], "CCSD(T)": [-8.1, -3.6, -0.4]}, "notes_on_the_results": {"doubts": ["ωB97M-V's energy of Cu(P(CH3)3)Cp → CuCp + P(CH3)3 is 26 kJ/mol below CCSD(T)'s 240 (both electronic), so the main value is unsure."]}}, "Al(CH3)3": {"fastest_at_400_°C": "Al(CH3)3 → Al(CH3)2 + CH3", "log10 of a ceiling on the calculated channels' forward rate per second at 200, 300 and 400 °C": {"ωB97M-V": [-21.6, -14.8, -9.9], "PBE0-D3(BJ)": [-18.9, -12.6, -8.1], "r²SCAN-D4": [-17.6, -11.4, -7.1], "ωB97M(2)": [-21.1, -14.3, -9.6], "CCSD(T)": [-20.3, -13.7, -9.0]}}}}, "simulated_growth": {"about": "Simulated every 25 °C. Growth is the metal's atoms a nm² in the last cycle, and counts from 0.15. It's unlimited, as in chemical vapour deposition, if it's over 30 or if a dose of the precursor by itself still deposits over a quarter as much after 200 to 1,900 s of it, on the shared steps, which lack any traps or routes that this cycle's add. That deposit may then still be changing, by tenfold or more. What one reactant deposits otherwise is named at about that share, and etching is a net loss of the metal. Such rates assume an endless supply of gas. Self-limited growth needn't be saturated, since the cycle may clear the residues that stop a reactant by itself. A window is where growth is self-limited, the metal's share of the deposit is within 9 at.% of the film's, the precursor doesn't go on depositing with its residues, and no foreign solid is named. One is named only if it's favoured at the end of every dose (in unlimited growth, of the precursor's), among the elements and the incomplete set of compounds, nearly all binary, that were calculated. The face also has to hold over one atom a nm² of each of its foreign elements, even if only in whole ligands, so a solid may be favoured within a window too. Of several, the one that gains most for each of its atoms is named, though another may be more stable. Where the cycles swing, and no solid passes that test in all of them, one that passes it in over half of them is named. Wherever growth passed those tests as self-limited, up to five cycles were also run with the precursor's dose 100 times as long, and likewise with that of any co-reactant with Al or Zn. The precursor's part of a deposit is its metal, and that co-reactant's is all the rest. Unless that part was then under 4.5 atoms a nm², or under 7.5 times the usual growth, whole runs followed with the dose 10 and 100 times as long, and one that swings gives its mean. A rise from one length to the next is steep if each usual dose's length adds over 0.15 atoms a nm², and over a quarter of the usual growth. Growth doesn't count as self-limited where that part passes 45 atoms a nm² (80 for the precursor on a metal, with a co-reactant of Si or B, or with one of Al or Zn where the precursor alone deposits under 0.15) with or after a steep rise, even if it then levels off. Where the hundredfold dose gave under 45, but over 13.5 and over 22.5 times the usual growth, a dose 1,000 times as long was run too, which counts only if its own rise is steep. All those runs start from the clean face, which a longer dose can poison sooner, so a rise can be missed. The amounts are given up to 400 °C, and not for the further runs. All four functionals put every checked deposition from a halide, a carbonyl or RuO4 too far uphill, by about half of its enthalpy's mean size, so a lack of growth, or etching, may be false even where they agree.", "doubt": "As the precursor lands, a ligand already lets go of much of its hold on the metal, so its binding includes that, and its first barriers aren't those of the whole molecule. Whether a search finds such a form is partly chance, and can make similar precursors' binding differ by over 2 eV. The precursor's carbon has no sink in the model's main runs, so any that stays shuts the face, and limits the growth by assumption. A lack of deposition by the precursor alone, or a window's upper end, is therefore no sign that it's stable. In the other limit, if its carbon can also become graphite with no barrier, which may be too easy, the precursor alone first goes on depositing at 350 °C in rev-vdW-DF2. Only bare C atoms and chains become graphite, so any other fragments can jam the face, and delay that by over 100 K. In rev-vdW-DF2 at 200 to 400 °C a dose converts or removes nearly all of the main solid in the one layer within reach, so with a deeper reach it might go on. Near or below the simulated amounts of Cu*, DFT's layers rebuild the face or react, so their saturation is unsure, and a real face may go on reacting.", "rev-vdW-DF2": {"outcomes": {"50 to 75 °C": "no growth of CuAl2, with solid C favoured", "100 to 175 °C": "self-limited growth, off the film's composition, with solid C favoured", "200 °C": "self-limited growth, off the film's composition, with solid C favoured; a dose converts or removes nearly all of the main solid within reach, so the amounts may depend on that assumed depth", "225 °C": "growth, off the film's composition, with solid C favoured; a dose converts or removes nearly all of the main solid within reach, so the amounts may depend on that assumed depth; the deposit rises steeply with a longer dose of Al(CH3)3, to several layers", "250 to 275 °C": "growth, off the film's composition, with solid C favoured; a dose converts or removes nearly all of the main solid within reach, so the amounts may depend on that assumed depth; the co-reactant by itself, from the clean face, goes on depositing its own metal", "300 °C": "unlimited growth, with solid C favoured; a dose converts or removes nearly all of the main solid within reach, so the amounts may depend on that assumed depth; the co-reactant by itself, from the clean face, goes on depositing its own metal", "325 to 650 °C": "unlimited growth, off the film's composition, with solid C favoured; a dose converts or removes nearly all of the main solid within reach, so the amounts may depend on that assumed depth; the co-reactant by itself, from the clean face, goes on depositing its own metal"}, "°C": [100, 150, 200, 250, 300, 350, 400], "Cu in a cycle": [0.41, 4.0, 10, 20, 36, 38, 39], "Al in a cycle": [0, 0.14, 3.8, 14, 82, 340, 1200], "Cu from the precursor alone, with no sink for its carbon": [0, 0.025, 0, 0, 0, 0, 0], "Cu from the precursor alone, if its residues can form solids, and its carbon graphite, with no barrier": [0, 0.025, 0, 0, 0, 0.17, 8.0], "atoms from Al(CH3)3 alone, in one dose after a long exposure of the clean face": [0, 0.047, 0.86, 10, 68, 330, 1200], "atoms a nm² in a cycle with longer doses of Al(CH3)3": {"200 °C": {"times as long": [1, 10, 100], "Cu": [10, 16, 31], "Al": [3.8, 16, 99]}, "225 °C": {"times as long": [1, 10, 100], "Cu": [15, 29, 37], "Al": [6.8, 45, 320]}}, "C left in broken ligands by its first dose": [0, 0.53, 9.9, 20, 21, 21, 21], "at_75_°C_where_the_cycles_give_no_growth": {"left_on_each_nm2": {"CH3*": 7.1, "Cu*": 6.5}, "most_limiting_step": "CH3* → CH2* + H*, in the dose and purge of Al(CH3)3. Its barrier on the bare face is 1.35 eV. Made ten times faster both ways, it raises the growth a few cycles later from 0.05 to 0.36, the most of 9 tried that pile up no residue. Over the last 20 of 200 more cycles the mean growth is 0.36 with that haste, and 0.05 without."}}, "r²SCAN+rVV10": {"outcomes": {"50 °C": "no growth of CuAl2, with solid C favoured", "75 to 125 °C": "self-limited growth, off the film's composition, with solid C favoured", "150 °C": "self-limited growth, off the film's composition, with solid C favoured; a dose converts or removes nearly all of the main solid within reach, so the amounts may depend on that assumed depth", "175 to 225 °C": "growth, off the film's composition, with solid C favoured; a dose converts or removes nearly all of the main solid within reach, so the amounts may depend on that assumed depth; the co-reactant by itself, from the clean face, goes on depositing its own metal", "250 °C": "unlimited growth, with solid C favoured; a dose converts or removes nearly all of the main solid within reach, so the amounts may depend on that assumed depth; the co-reactant by itself, from the clean face, goes on depositing its own metal", "275 to 400 °C": "unlimited growth, off the film's composition, with solid C favoured; a dose converts or removes nearly all of the main solid within reach, so the amounts may depend on that assumed depth; the co-reactant by itself, from the clean face, goes on depositing its own metal", "425 °C": "the cycles deposit an excess of the co-reactant's metal, off the film's composition, with solid C favoured; a dose converts or removes nearly all of the main solid within reach, so the amounts may depend on that assumed depth; the co-reactant by itself, from the clean face, goes on depositing its own metal", "450 to 625 °C": "the cycles deposit an excess of the co-reactant's metal, off the film's composition, with solid C favoured; the co-reactant by itself, from the clean face, goes on depositing its own metal", "650 °C": "the cycles deposit an excess of the co-reactant's metal, off the film's composition, with solid C favoured; a dose converts or removes nearly all of the main solid within reach, so the amounts may depend on that assumed depth; the co-reactant by itself, from the clean face, goes on depositing its own metal"}, "°C": [100, 150, 200, 250, 300, 350, 400], "Cu in a cycle": [2.4, 7.8, 6.6, 35, 39, 36, 36], "Al in a cycle": [0, 1.2, 3.0, 64, 700, 3900, 15000], "Cu from the precursor alone, with no sink for its carbon": [0, 0.025, 0, 0, 0, 0, 0], "Cu from the precursor alone, if its residues can form solids, and its carbon graphite, with no barrier": [0, 0.025, 0, 0, 0, 0, 0.54], "atoms from Al(CH3)3 alone, in one dose after a long exposure of the clean face": [0.011, 0.52, 10, 110, 760, 3900, 15000], "earlier_cycles_that_did_grow_where_the_last_doesn't,_if_ten_or_more": {"50 °C": 16}, "C left in broken ligands by its first dose": [0, 0.21, 6.7, 21, 21, 21, 21], "at_50_°C_where_the_cycles_give_no_growth": {"left_on_each_nm2": {"CH3*": 8.5, "Cu*": 6.5, "H*": 1.9}, "most_limiting_step": "CH3* → CH2* + H*, in the dose and purge of Al(CH3)3. Its barrier on the bare face is 1.33 eV. Made ten times faster both ways, it raises the growth a few cycles later from 0.021 to 0.18, the most of 7 tried that pile up no residue. Over the last 20 of 200 more cycles the mean growth is 0.035 with that haste, and 0.01 without."}}, "optB88-vdW": {"outcomes": {"50 to 100 °C": "no growth of CuAl2, with solid C favoured", "125 to 200 °C": "self-limited growth, off the film's composition, with solid C favoured", "225 to 250 °C": "self-limited growth, off the film's composition, with solid C favoured; a dose converts or removes nearly all of the main solid within reach, so the amounts may depend on that assumed depth", "275 °C": "growth, off the film's composition, with solid C favoured; the co-reactant by itself, from the clean face, goes on depositing its own metal", "300 °C": "growth, off the film's composition, with solid C favoured; a dose converts or removes nearly all of the main solid within reach, so the amounts may depend on that assumed depth; the co-reactant by itself, from the clean face, goes on depositing its own metal", "325 °C": "unlimited growth, off the film's composition, with solid C favoured; a dose converts or removes nearly all of the main solid within reach, so the amounts may depend on that assumed depth; the co-reactant by itself, from the clean face, goes on depositing its own metal", "350 °C": "unlimited growth, with solid C favoured; a dose converts or removes nearly all of the main solid within reach, so the amounts may depend on that assumed depth; the co-reactant by itself, from the clean face, goes on depositing its own metal", "375 to 650 °C": "unlimited growth, off the film's composition, with solid C favoured; a dose converts or removes nearly all of the main solid within reach, so the amounts may depend on that assumed depth; the co-reactant by itself, from the clean face, goes on depositing its own metal"}, "°C": [100, 150, 200, 250, 300, 350, 400], "Cu in a cycle": [0.054, 1.7, 5.8, 14, 19, 35, 37], "Al in a cycle": [0, 0, 0.45, 4.0, 12, 77, 240], "Cu from the precursor alone, with no sink for its carbon": [0, 0.029, 0, 0, 0, 0, 0], "Cu from the precursor alone, if its residues can form solids, and its carbon graphite, with no barrier": [0, 0.029, 0, 0, 0.019, 0.89, 16], "atoms from Al(CH3)3 alone, in one dose after a long exposure of the clean face": [0, 0, 0.11, 1.4, 10, 56, 220], "atoms a nm² in a cycle with longer doses of Al(CH3)3": {"250 °C": {"times as long": [1, 10, 100], "Cu": [14, 26, 36], "Al": [4.0, 27, 160]}}, "C left in broken ligands by its first dose": [0, 0.12, 4.8, 18, 21, 21, 21], "at_100_°C_where_the_cycles_give_no_growth": {"left_on_each_nm2": {"CH3*": 7.1, "Cu*": 6.5}, "most_limiting_step": "CH3* → CH2* + H*, in the dose and purge of Al(CH3)3. Its barrier on the bare face is 1.42 eV. Made ten times faster both ways, it raises the growth a few cycles later from 0.054 to 0.38, the most of 10 tried that pile up no residue. Over the last 20 of 200 more cycles the mean growth is 0.38 with that haste, and 0.054 without."}}, "RPBE": {"outcomes": {"50 to 175 °C": "no growth of CuAl2, with solid C favoured", "200 to 250 °C": "self-limited growth, off the film's composition, with solid C favoured", "275 to 325 °C": "self-limited growth, off the film's composition; a dose converts or removes nearly all of the main solid within reach, so the amounts may depend on that assumed depth", "350 to 375 °C": "growth, off the film's composition; a dose converts or removes nearly all of the main solid within reach, so the amounts may depend on that assumed depth; the co-reactant by itself, from the clean face, goes on depositing its own metal", "400 °C": "growth; a dose converts or removes nearly all of the main solid within reach, so the amounts may depend on that assumed depth; the co-reactant by itself, from the clean face, goes on depositing its own metal", "425 to 650 °C": "the cycles deposit an excess of the co-reactant's metal, off the film's composition; a dose converts or removes nearly all of the main solid within reach, so the amounts may depend on that assumed depth; the co-reactant by itself, from the clean face, goes on depositing its own metal"}, "°C": [100, 150, 200, 250, 300, 350, 400], "Cu in a cycle": [0.011, 0.06, 0.45, 3.4, 7.1, 10, 10], "Al in a cycle": [-0.0073, 0, 0, 0.24, 3.2, 8.9, 27], "Cu from the precursor alone, with no sink for its carbon": [0.0072, 0.022, 0, 0.0054, 0.017, 0.03, 0], "Cu from the precursor alone, if its residues can form solids, and its carbon graphite, with no barrier": [0.0072, 0.022, 0, 0.0054, 0.018, 0.072, 0.45], "atoms from Al(CH3)3 alone, in one dose after a long exposure of the clean face": [0, 0, 0, 0.012, 0.32, 3.6, 29], "atoms a nm² in a cycle with longer doses of Al(CH3)3": {"325 °C": {"times as long": [1, 10, 100], "Cu": [8.1, 14, 14], "Al": [4.5, 15, 110]}}, "still_changing_in_the_last_cycle": "125 and 175 °C", "earlier_cycles_that_did_grow_where_the_last_doesn't,_if_ten_or_more": {"150 °C": 13, "175 °C": 28}, "C left in broken ligands by its first dose": [0.014, 0.86, 3.9, 3.6, 3.1, 2.7], "at_175_°C_where_the_cycles_give_no_growth": {"left_on_each_nm2": {"Cu*": 6.5, "cyclo[CCCHCHCH]*": 1.1, "CH3*": 0.65, "Cu(cyclo[CCHCHCHCH])*": 0.13}, "most_limiting_step": "CH3* → CH2* + H*, in the dose and purge of Al(CH3)3. Its barrier on the bare face is 1.47 eV. Made ten times faster both ways, it raises the growth a few cycles later from 0.082 to 0.3, the most of 14 tried that pile up no residue. Over the last 20 of 200 more cycles the mean growth is 0.57 with that haste, and 0.066 without."}}, "rev-vdW-DF2, if every adsorbate crowds every other": {"50 to 125 °C": "no growth of CuAl2, with solid C favoured", "150 to 175 °C": "self-limited growth, off the film's composition, with solid C favoured", "200 to 275 °C": "no growth of CuAl2, with solid C favoured", "300 to 375 °C": "no growth of CuAl2, with solid C favoured; the co-reactant by itself, from the clean face, goes on depositing its own metal", "400 to 450 °C": "growth, off the film's composition, with solid C favoured; a dose converts or removes nearly all of the main solid within reach, so the amounts may depend on that assumed depth; the co-reactant by itself, from the clean face, goes on depositing its own metal", "475 °C": "growth; a dose converts or removes nearly all of the main solid within reach, so the amounts may depend on that assumed depth; the co-reactant by itself, from the clean face, goes on depositing its own metal", "500 °C": "unlimited growth, with solid C favoured; a dose converts or removes nearly all of the main solid within reach, so the amounts may depend on that assumed depth; the co-reactant by itself, from the clean face, goes on depositing its own metal", "525 to 650 °C": "unlimited growth, off the film's composition, with solid C favoured; a dose converts or removes nearly all of the main solid within reach, so the amounts may depend on that assumed depth; the co-reactant by itself, from the clean face, goes on depositing its own metal"}}, "one_simulated_cycle": {"about": "Cycle 100 of rev-vdW-DF2's simulation at 175 °C, on each nm². Only the largest amounts are given.", "doses": [{"dose": "Cu(P(CH3)3)Cp", "gases_given_off_less_taken_up": {"P(CH3)3(g)": 6.3, "Cu(P(CH3)3)Cp(g)": -6.3, "Al(CH3)2Cp(g)": 1.7, "CpH(g)": 1.4, "C2H4(g)": 0.084, "CH3(g)": 0.011, "C2H2(g)": 0.0068}, "left_after_its_purge": {"Cu*": 6.5, "Cu(Cp)*": 1.5, "(Cp)*": 1.1, "cyclo[CCCHCHCH]*": 0.32, "cyclo[CCHCHCHCH]*": 0.32, "CHCHC*": 0.1}, "change_in_solids": {"Cu(s)": 9.7, "Cu3Al(s)": -1.5, "Cu9Al4(s)": -0.03}}, {"dose": "Al(CH3)3", "gases_given_off_less_taken_up": {"Al(CH3)3(g)": -5.6, "C2H4(g)": 3.5, "Al(CH3)2Cp(g)": 3.2, "H2(g)": 2.9, "CpH(g)": 0.028, "CH4(g)": 0.013}, "left_after_its_purge": {"Cu*": 6.5, "CH3*": 3.5, "H*": 0.18, "CHCHC*": 0.094}, "change_in_solids": {"Cu(s)": -5.7, "Cu3Al(s)": 2.3, "Cu9Al4(s)": 0.044}}]}, "simulated_window_up_to_400_°C": {"rev-vdW-DF2": "none", "r²SCAN+rVV10": "none", "optB88-vdW": "none", "RPBE": "none", "agreement": "No functional has one.", "rev-vdW-DF2, if every adsorbate crowds every other": "none", "self-limited growth, without the window's other conditions": {"rev-vdW-DF2": "100 to 200 °C", "r²SCAN+rVV10": "75 to 150 °C", "optB88-vdW": "125 to 250 °C", "RPBE": "200 to 325 °C"}}}